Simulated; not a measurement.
{"formula": "RbSr3Br7", "space_group": "C2/m", "property": "band gap", "method": {"name": "HSE06, without phonons or spin–orbit coupling, but for the values that name the coupling", "program": "dft"}, "values": {"band_gap_eV": 5.13, "gap_type": "direct", "valence_top_at": "Γ", "conduction_bottom_at": "Γ", "least_direct_gap_eV": 5.13, "band_gap_with_spin_orbit_eV": 5.08}, "structure": {"cell": {"a": 9.608, "b": 11.177, "c": 7.527, "beta": 108.59}, "sites": [["Rb", "2a", 0, 0, 0], ["Sr", "2b", 0, 0.5, 0], ["Sr", "4h", 0, 0.271, 0.5], ["Br", "2c", 0, 0, 0.5], ["Br", "4i", 0.3476, 0, 0.2871], ["Br", "8j", 0.1756, 0.2924, 0.2244]], "relaxed_in": "r²SCAN+rVV10", "starting_structure": "a calculated one from the Alexandria database"}, "ground_state": {"method": "r²SCAN+rVV10", "program": "dft", "energy_above_hull_meV_per_atom": 58, "band_gap_eV": 4.52, "magnetic_order": "none"}, "notes_on_the_results": {"notes": ["The gap with spin–orbit coupling is HSE06's, less the 0.05 eV that the coupling takes from the gap in r²SCAN on this structure."], "on_the_method": {"known_error": "In our tests on ten ionic halides to which it gave 4 to 6 eV, HSE06 was 1.1 to 2.6 eV narrower than the measured band gap."}}, "run_times": {"this_property": ["HSE06 single point with band energies (11 atoms, 18 k-points, bands at 5 k-points): 16 s on 16 vCPUs (Intel Xeon).", "r²SCAN single point, 2 runs (11 atoms): 9 s (3×3×3 k-mesh) and 17 s (96 k-points) on 4 vCPUs (Intel Xeon).", "r²SCAN single point with band energies (11 atoms, 3×3×3 k-mesh, bands at 47 k-points): 9 s on 16 vCPUs (Intel Xeon).", "r²SCAN single point with band energies (11 atoms, 3×3×3 k-mesh, bands at 15 k-points): 11 s on 4 vCPUs (Intel Xeon).", "r²SCAN+SOC single point with band energies (11 atoms, 3×3×3 k-mesh, with a search for the band edges over many further k-points): 7 s on 16 vCPUs (AMD EPYC).", "Together these used 11 vCPU-minutes.", "Of these, the runs added for a study of the band edges with spin–orbit coupling (methods run: r²SCAN, r²SCAN+SOC) used 6.7 vCPU-minutes.", "A calculation may also rest on runs that weren't added for it."]}}